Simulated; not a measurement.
{"formula": "Cd2BeO3", "space_group": "Cmc2_1", "property": "point defect", "of": {"defect": "Y on Cd's site"}, "method": {"name": "HSE06 supercell at one k-point, with the atoms held where r²SCAN left them after a search in PBEsol, and corrected for its size", "program": "VASP 6.6.1, with our DFT code for the band gap and the permittivities, and pydefect 0.10.1 for the correction"}, "notes": ["Charges from +1 to −1 were calculated, in a supercell of 72 atoms whose images lie 9.9 Å apart. There, at one mean-value k-point, away from Γ, VASP relaxed ten defect structures with PBEsol, and then, with r²SCAN, the best at each charge that the defect held. A relaxation stops, often at its first step in the second functional, once it is predicted to gain under 4 meV more in the first or 8 meV in the second, and that gain is counted. One that runs out of steps may have up to 50 meV left. The size correction (after Kumagai and Oba) uses a static permittivity of 9.6 to 14.1 by axis.", "Only the nearest neighbours are listed, so longer bonds may be left out.", "A shallow level's depth isn't the hybrid's own, since the model takes its mass and permittivity from the study in r²SCAN.", "The remaining notes are on the crystal's structure and ground state.", "The gap of an oxide of Zn, Cd, In or tetravalent Sn in r²SCAN is often half the real one."], "caution": "Some of these results are doubtful; see the notes after them.", "values": {"host_band_gap_eV": 2.15, "stable_charges": [1, 0], "further_charges_may_be_stable": true, "transition_levels": [{"charges": "+1/0", "above_valence_band_eV": 2.12, "below_conduction_band_eV": 0.03, "kind": "shallow donor"}]}, "structure": {"cell": {"a": 10.066, "b": 5.78, "c": 4.972}, "sites": [["Cd", "8b", 0.1554, 0.186, 0], ["Be", "4a", 0, 0.3484, 0.4795], ["O", "4a", 0, 0.4127, 0.1562], ["O", "8b", 0.1367, 0.1936, 0.5453]], "relaxed_in": "r²SCAN", "starting_structure": "a calculated one from the Alexandria database"}, "ground_state": {"method": "r²SCAN", "program": "our DFT code", "energy_above_hull_meV_per_atom": 82, "magnetic_order": "none"}, "notes_on_the_results": {"notes": ["VASP then ran HSE06 on two of the defect's structures and on the perfect cell, with the atoms held. Those are the states that were stable in r²SCAN or might become so, and the hybrid hasn't tested any other charge. The valence-band top is the perfect cell's highest level, moved by r²SCAN's step from its k-point to the true top, and the gap of 2.1 eV is HSE06's by our DFT code.", "As the Fermi level rises through the gap, the defect's charge goes from +1 to 0. (+1/0) is shallow: no deeper state of its electron was found, and a hydrogen-like model with a calculated band mass of 0.26 free-electron masses binds it by roughly 0.03 eV. No negative state was found to be stable in the gap.", "Counting from the valence-band top, the study from r²SCAN's energies, in the same gap, has (+1/0) shallow, about 0.03 eV from the conduction-band bottom by a hydrogen-like model.", "At a charge of +1, it has 5 O at 2.17 to 2.42 Å, where Cd had 4 O at 2.18 to 2.27 Å.", "In HSE06 some of the charge is in a band at a charge of 0, so that state is left out.", "At a charge of −1 the extra electrons spread widely from each of the search's usual starting structures that settled in PBEsol, whose conduction band lies too low. So four distorted starting structures were relaxed again at a k-point where that band lies 1.07 eV higher. None gave a settled structure with those electrons localised in the gap. A DX centre isn't ruled out.", "These further numbers aren't settled. A state at a charge of 0 isn't counted, since some of the charge is in a band. If it is counted, then by HSE06's own states, at +1 and 0, (+1/0) lies 0.49 eV inside the conduction band. The energy of so spread an electron depends on the cell. At its one k-point, the perfect crystal's lowest empty level lies 0.78 eV above the conduction-band bottom, and the electron gains up to 0.15 eV by exchange with itself."], "on_the_method": {"known_error": "Twenty donors' levels were 0.13 eV from measured ones on average, but the eight deeper than 0.1 eV were 0.3 off and the worst 1.2."}}, "run_times": {"this_property": ["Our DFT code, r²SCAN single point (12 atoms, 72 k-points): 12 s on 4 vCPUs (Intel Xeon Platinum 8259CL).", "Our DFT code, HSE06 single point with band energies (12 atoms, 150 k-points, bands at 3 k-points): 47 s on 16 vCPUs (AMD EPYC).", "Our DFT code, r²SCAN single point with band energies (12 atoms, 150 k-points, bands at 4 k-points): 7 s on 4 vCPUs (AMD EPYC 9R45).", "Our DFT code, r²SCAN DFPT Γ-point phonons, permittivity and Born charges with their ground state (12 atoms, 160 k-points, further k-points of its own for the field's response): 1.7 min on 16 vCPUs (AMD EPYC).", "pydefect, finite-size charge corrections, 10 runs: 2 to 5 s each on 4 vCPUs, summing to 37 s.", "Its runs, timed or not, include those on the perfect crystal, and the semilocal search for the defect's structures."]}}